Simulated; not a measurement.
{"formula": "C12H14O7", "space_group": "P2_1", "property": "electric field gradients and quadrupole couplings", "method": {"name": "r²SCAN+rVV10", "program": "dft", "known_error": "In our tests on 74 crystals, 83 quadrupole couplings of various elements lay typically 10% from the measured ones, and within 25% four times in five, though small ones can be far off."}, "notes": ["The gradients are for atoms at rest. Vzz is the tensor's principal value of largest size. A coupling is the size of eQVzz/h, for the isotope's tabulated quadrupole moment Q (Stone, IAEA, INDC(NDS)-0833, 2021). A site's number counts its element's sites in the structure's order.", "Our tests had no ²H. Where water or a CH₃, NH₃ or NH₄ group turns, a measured coupling is an average, and can be far smaller.", "The remaining notes are on the crystal's structure and ground state.", "In a crystal of molecules, the gap in r²SCAN+rVV10 was typically 35 to 45% narrower than by G₀W₀ in our tests."], "caution": "Some of these results are doubtful; see the notes after them.", "values": {"sites": {"C1": {"Vzz_1e21_V_per_m2": -3.04, "asymmetry": 0.77}, "C2": {"Vzz_1e21_V_per_m2": -0.98, "asymmetry": 0.42}, "C3": {"Vzz_1e21_V_per_m2": -1.6, "asymmetry": 0.27}, "C4": {"Vzz_1e21_V_per_m2": -3.8, "asymmetry": 0.44}, "C5": {"Vzz_1e21_V_per_m2": 3.45, "asymmetry": 0.89}, "C6": {"Vzz_1e21_V_per_m2": 0.78, "asymmetry": 0.98}, "C7": {"Vzz_1e21_V_per_m2": 0.87, "asymmetry": 0.36}, "C8": {"Vzz_1e21_V_per_m2": 5.39, "asymmetry": 0.03}, "C9": {"Vzz_1e21_V_per_m2": 4.17, "asymmetry": 0.29}, "C10": {"Vzz_1e21_V_per_m2": -3.5, "asymmetry": 0.84}, "C11": {"Vzz_1e21_V_per_m2": 4.6, "asymmetry": 0.09}, "C12": {"Vzz_1e21_V_per_m2": -3.91, "asymmetry": 0.82}, "H1": {"Vzz_1e21_V_per_m2": 2.69, "asymmetry": 0.01, "isotope": "2H", "quadrupole_coupling_size_MHz": 0.186, "highest_NQR_line_MHz": 0.139}, "H2": {"Vzz_1e21_V_per_m2": 2.94, "asymmetry": 0.08, "isotope": "2H", "quadrupole_coupling_size_MHz": 0.203, "highest_NQR_line_MHz": 0.157}, "H3": {"Vzz_1e21_V_per_m2": 2.65, "asymmetry": 0.03, "isotope": "2H", "quadrupole_coupling_size_MHz": 0.183, "highest_NQR_line_MHz": 0.139}, "H4": {"Vzz_1e21_V_per_m2": 2.73, "asymmetry": 0.02, "isotope": "2H", "quadrupole_coupling_size_MHz": 0.188, "highest_NQR_line_MHz": 0.142}, "H5": {"Vzz_1e21_V_per_m2": 2.76, "asymmetry": 0.09, "isotope": "2H", "quadrupole_coupling_size_MHz": 0.191, "highest_NQR_line_MHz": 0.148}, "H6": {"Vzz_1e21_V_per_m2": 2.8, "asymmetry": 0.04, "isotope": "2H", "quadrupole_coupling_size_MHz": 0.194, "highest_NQR_line_MHz": 0.147}, "H7": {"Vzz_1e21_V_per_m2": 2.74, "asymmetry": 0.08, "isotope": "2H", "quadrupole_coupling_size_MHz": 0.189, "highest_NQR_line_MHz": 0.145}, "H8": {"Vzz_1e21_V_per_m2": 2.79, "asymmetry": 0.09, "isotope": "2H", "quadrupole_coupling_size_MHz": 0.192, "highest_NQR_line_MHz": 0.149}, "H9": {"Vzz_1e21_V_per_m2": 2.81, "asymmetry": 0.09, "isotope": "2H", "quadrupole_coupling_size_MHz": 0.194, "highest_NQR_line_MHz": 0.15}, "H10": {"Vzz_1e21_V_per_m2": 2.71, "asymmetry": 0.07, "isotope": "2H", "quadrupole_coupling_size_MHz": 0.187, "highest_NQR_line_MHz": 0.144}, "H11": {"Vzz_1e21_V_per_m2": 2.82, "asymmetry": 0.03, "isotope": "2H", "quadrupole_coupling_size_MHz": 0.195, "highest_NQR_line_MHz": 0.148}, "H12": {"Vzz_1e21_V_per_m2": 2.67, "asymmetry": 0.09, "isotope": "2H", "quadrupole_coupling_size_MHz": 0.184, "highest_NQR_line_MHz": 0.142}, "H13": {"Vzz_1e21_V_per_m2": 2.55, "asymmetry": 0.03, "isotope": "2H", "quadrupole_coupling_size_MHz": 0.176, "highest_NQR_line_MHz": 0.134}, "H14": {"Vzz_1e21_V_per_m2": 2.72, "asymmetry": 0.09, "isotope": "2H", "quadrupole_coupling_size_MHz": 0.188, "highest_NQR_line_MHz": 0.145}, "O1": {"Vzz_1e21_V_per_m2": 17.3, "asymmetry": 0.7, "Vzz_axis": "at 33° to its shortest bond (to C)", "isotope": "17O", "quadrupole_coupling_size_MHz": 10.7, "highest_NQR_line_MHz": 2.98}, "O2": {"Vzz_1e21_V_per_m2": 15.2, "asymmetry": 0.2, "Vzz_axis": "at 33° to its shortest bond (to C)", "isotope": "17O", "quadrupole_coupling_size_MHz": 9.41, "highest_NQR_line_MHz": 2.8}, "O3": {"Vzz_1e21_V_per_m2": -16.8, "asymmetry": 0.96, "Vzz_axis": "at 88° to its shortest bond (to C)", "isotope": "17O", "quadrupole_coupling_size_MHz": 10.4, "highest_NQR_line_MHz": 2.77}, "O4": {"Vzz_1e21_V_per_m2": -14.5, "asymmetry": 0.03, "Vzz_axis": "at 90° to its shortest bond (to C)", "isotope": "17O", "quadrupole_coupling_size_MHz": 8.96, "highest_NQR_line_MHz": 2.69}, "O5": {"Vzz_1e21_V_per_m2": 17.3, "asymmetry": 0.99, "isotope": "17O", "quadrupole_coupling_size_MHz": 10.7, "highest_NQR_line_MHz": 2.84}, "O6": {"Vzz_1e21_V_per_m2": 14.9, "asymmetry": 0.47, "Vzz_axis": "at 37° to its shortest bond (to C)", "isotope": "17O", "quadrupole_coupling_size_MHz": 9.23, "highest_NQR_line_MHz": 2.66}, "O7": {"Vzz_1e21_V_per_m2": -14.5, "asymmetry": 0.03, "Vzz_axis": "at 89° to its shortest bond (to C)", "isotope": "17O", "quadrupole_coupling_size_MHz": 8.95, "highest_NQR_line_MHz": 2.69}}}, "structure": {"cell": {"a": 6.542, "b": 10.175, "c": 8.481, "beta": 89.8}, "sites": [["C", "2a", 0.0028, 0, 0.4715], ["C", "2a", 0.0245, 0.4809, 0.8549], ["C", "2a", 0.0949, 0.3729, 0.5898], ["C", "2a", 0.1067, 0.0629, 0.2132], ["C", "2a", 0.1213, 0.9843, 0.6281], ["C", "2a", 0.1343, 0.3757, 0.767], ["C", "2a", 0.2371, 0.1603, 0.1308], ["C", "2a", 0.2644, 0.8348, 0.8087], ["C", "2a", 0.3105, 0.3765, 0.5157], ["C", "2a", 0.3235, 0.5108, 0.434], ["C", "2a", 0.3304, 0.6099, 0.1849], ["C", "2a", 0.3647, 0.3829, 0.7845], ["H", "2a", 0.0085, 0.2866, 0.5554], ["H", "2a", 0.044, 0.4859, 0.9813], ["H", "2a", 0.0933, 0.2799, 0.8168], ["H", "2a", 0.1979, 0.2612, 0.1637], ["H", "2a", 0.1936, 0.8832, 0.9094], ["H", "2a", 0.2241, 0.1481, 0.0037], ["H", "2a", 0.2239, 0.688, 0.218], ["H", "2a", 0.2604, 0.7286, 0.8223], ["H", "2a", 0.3137, 0.5844, 0.0613], ["H", "2a", 0.3447, 0.2954, 0.4362], ["H", "2a", 0.3969, 0.1443, 0.1628], ["H", "2a", 0.4199, 0.8711, 0.7952], ["H", "2a", 0.4672, 0.5627, 0.4562], ["H", "2a", 0.4869, 0.6419, 0.2063], ["O", "2a", 0.1433, 0.0636, 0.3734], ["O", "2a", 0.1486, 0.8598, 0.6667], ["O", "2a", 0.1656, 0.5872, 0.504], ["O", "2a", 0.1838, 0.0778, 0.7018], ["O", "2a", 0.2908, 0.4925, 0.2731], ["O", "2a", 0.4565, 0.3739, 0.6419], ["O", "2a", 0.4615, 0.3919, 0.9043]], "relaxed_in": "r²SCAN+rVV10", "starting_structure": "a measured one from the Crystallography Open Database"}, "ground_state": {"method": "r²SCAN+rVV10", "program": "dft", "energy_above_hull_meV_per_atom": 261, "magnetic_order": "none"}, "notes_on_the_results": {"notes": ["By Löwdin's projections, O1's p orbital along the axis of Vzz holds 1.25 electrons, and the two across it 1.73 each on average; O3's p orbital along the axis of Vzz holds 1.85 electrons, and the two across it 1.43 each on average; O5's p orbital along the axis of Vzz holds 1.26 electrons, and the two across it 1.74 each on average. These counts move charge from anions to cations, so they compare only between sites with like neighbours, and to about 0.03 electron. In our tests such counts followed large changes of a gradient, but not always those of about 10%.", "Where the asymmetry is near 1, Vzz's sign and axis say little.", "The remaining notes are on the crystal's structure and ground state.", "Its volume ends 6% smaller than in the measured structure from which it began. The calculation leaves out thermal and zero-point expansion."]}, "run_times": {"this_property": ["r²SCAN+rVV10 single point with electric field gradients (66 atoms, 72 k-points): 67 s on 16 vCPUs (Intel Xeon).", "r²SCAN+rVV10 single point (66 atoms, 72 k-points): 44 s on 16 vCPUs (AMD EPYC).", "Together these used 30 vCPU-minutes."]}}